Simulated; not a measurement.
{"formula": "CaPtSi", "space_group": "P2_1/c", "property": "Seebeck coefficient against doping and temperature", "of": {"carriers": "holes"}, "method": {"name": "Boltzmann equation at a constant relaxation time, on HSE06's bands with spin–orbit coupling, as our own script fitted them to its levels and r²SCAN's", "program": "The DFT code and BoltzTraP2 26.3.1", "known_error": "In our tests on five undoped semimetals at 300 K, it had the wrong sign in two, and missed the measured coefficients by 8 to 79 μV/K, while it gave another, Fe₂VAl, a false gap of about 1 eV. In later tests with the DFT code on ScAs and WSi₂, whose bands overlap by over 1 eV, it had the right signs, and missed their small coefficients by up to 7 μV/K. Our only test on a doped crystal whose bands overlap by over 0.1 eV in r²SCAN was Cu₃SbSe₄, which is really a semiconductor, and there it missed measured coefficients by up to 370 μV/K."}, "notes": ["Each mass is that of one parabolic band with as many holes and the same conductivity or Seebeck coefficient. Those are of the holes alone, and count the undoped crystal's own among them.", "The values without an axis are for grains of all orientations side by side. In so low a symmetry the axes are the conductivity's principal ones, which are found anew at each doping and temperature.", "While one sign of carrier conducts, the coefficient depends on how the relaxation time changes with energy, and not on its length. The second set of values has scattering in proportion to the density of states, which in doped crystals missed measurements by more, nearly always falling short, and sometimes had the wrong sign. Among undoped semimetals it had the measured sign in CoSi, NbP, NbAs, TaAs and ScAs, but on r²SCAN's bands not in Fe₂VAl.", "Doping only moves the Fermi level in the static crystal's bands, which is crude at 10²¹ per cm³. Phonon drag and polarons are left out, and whether the crystal can be so doped or so heated isn't calculated.", "The remaining notes are on the crystal's structure and ground state.", "A real form can lie above another if it is made at high pressure or temperature. DFT can also misrank two forms, as r²SCAN puts rutile above anatase, and hcp Co above bcc."], "caution": "Some of these results are doubtful; see the notes after them.", "structure": {"cell": {"a": 5.935, "b": 5.9, "c": 7.699, "beta": 117.79}, "sites": [["Ca", "4e", 0.2039, 0.1299, 0.3868], ["Pt", "4e", 0.3759, 0.6078, 0.3095], ["Si", "4e", 0.2381, 0.6221, 0.5556]], "relaxed_in": "r²SCAN", "starting_structure": "a calculated one from the Materials Project"}, "values": {"seebeck_coefficient_microvolt_per_K": null}, "ground_state": {"method": "r²SCAN", "program": "dft", "energy_above_hull_meV_per_atom": 23, "magnetic_order": "none"}, "notes_on_the_results": {"notes": ["The fit to HSE06's levels misses by more than our check allows. The interpolation puts a band edge 78 meV beyond every calculated level, which is more than our check allows. So the figures are only a guide, and aren't counted as this crystal's values.", "The bands are r²SCAN's, corrected by a fit to HSE06's own levels at 64 k-points. Near the edges the fit misses a point that is left out of it by about 65 meV, on average.", "The bands have an overlap of 0.75 eV, against an overlap of 0.60 eV in r²SCAN with spin–orbit coupling. A narrow gap or an overlap can change much with the method, and these results with it. HSE06 was made self-consistent on a thin k-mesh, which can widen a narrow gap by about 0.05 eV.", "Within 0.3 eV of their top, the valence bands have maxima at a point near k = (0.53, 0.27, −0.11) (4 valleys). Here k is in the reciprocal axes of the conventional cell. Valleys with a barrier of under 15 meV between them count as one.", "BoltzTraP2 interpolated the bands from 841 k-points that symmetry leaves distinct, and misses further points in and around the overlap by about 7 meV.", "If the real crystal has a gap, even HSE06 may leave it too narrow or closed, since the structure was relaxed without one, which can move the bonds that set it.", "The undoped crystal's own electrons and holes change the coefficient by 10 μV/K or more up to 10²¹ per cm³ at 300 K, up to 10²¹ at 600 K and up to 10²¹ at 900 K, and the second set's often at heavier doping and lower temperature too. Those values, of which some even have their sign reversed, hang on the overlap, and on giving electrons and holes the same relaxation time.", "The undoped values hang on the overlap, and the coefficient above all on the assumption that electrons and holes have the same relaxation time. At 300 K the two sets disagree even in its sign, so the bands alone don't settle it.", "The highest power factor is sought among the dopings of 10¹⁷ to 10²¹ per cm³ that give the coefficient the carriers' own sign, and leave the Fermi level within 0.5 eV of the overlap. At 300, 600 and 900 K it is still rising at one of those limits. At 300, 600 and 900 K its coefficient is under 100 μV/K in size, so the carriers' own conduction of heat would leave a poor thermoelectric.", "The remaining notes are on the crystal's structure and ground state.", "The crystal lies 23 meV per atom above another structure of this formula, one from the Materials Project in space group P2_13."]}, "run_times": {"this_property": ["r²SCAN+SOC single point with band energies, 14 runs (12 atoms, 252 k-points): from 24 s (bands at 10 k-points) to 56 s (bands at 98 k-points) on 16 vCPUs (AMD EPYC), summing to 10 min.", "Gaussian-process model of a hybrid's correction to the bands, 5 runs: 2 s each on 4 vCPUs (AMD EPYC), summing to 10 s.", "HSE06+SOC single point with band energies, 5 runs (12 atoms, 3×3×3 k-mesh, light settings): from 81 s (bands at 9 k-points) to 2.0 min (bands at 12 k-points) on 16 vCPUs (AMD EPYC), summing to 9.0 min.", "BoltzTraP2, band interpolation and Boltzmann transport (12 atoms, 11 bands, 841 irreducible k-points): 32 s on 4 vCPUs (AMD EPYC).", "BoltzTraP2, band interpolation and search for valleys (12 atoms, 11 bands, 841 irreducible k-points): 24 s on 4 vCPUs (AMD EPYC).", "Together these used 5.1 vCPU-hours."]}}